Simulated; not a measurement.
{"material": "Re3As7", "space_group": "Im-3m (229)", "method": "Plane-wave PAW DFT in our DFT code, on a perfect, fully ordered crystal, which may really be disordered, or stable only at another pressure or temperature. The main method, r²SCAN, relaxed it at 0 K within its space group, and searched its primitive cell for a lower electronic or magnetic state. Its Fermi surface is in r²SCAN, PBEsol, LAK (the meta-GGA of Lebeda, Aschebrock and Kümmel), HSE06 and r²SCAN with spin–orbit coupling, all from that structure and any moments, with no further search. Spin–orbit coupling is left out unless it's named. The interpolated bands were cut into sheets at a row of energies, for a thermal mean at 295 K, and Chambers's formula was summed over the electrons' semiclassical orbits on them, without magnetic breakdown. Except in any section on phonons, the scattering isn't calculated. Every state is assumed to have either the same mean free path λ or the same relaxation time, whose size then cancels from the weak-field Hall coefficient. In r²SCAN, PBEsol, LAK, HSE06 and r²SCAN with spin–orbit coupling the sheets are the program's coarser ones, since the run with the usual ones failed. The Hall tensors for assumed scattering in r²SCAN, PBEsol, LAK, HSE06 and r²SCAN with spin–orbit coupling, at 295 K, and any bands' parts of them, come instead from further runs, in which our own code summed the weak-field limit of Chambers's formula over the sheets' triangles, with no orbits. Those sheets were cut at the usual accuracy. In PBEsol that sum took a denser row of energies, since its terms change sharply with energy.", "definitions": "The Hall tensor R is that of E = (R B) × J, and is negative for electrons. Its mean is a third of its trace. The Hall density is 1/|eR|, from that mean, and counts the carriers only for a single round pocket. ρλ is the resistivity times an equal path, and its mean is that of the mean conductivity. The Hall mobility is the size of the mean R over the mean resistivity, so in an anisotropic metal it mixes directions. It's left out where the anisotropy is extreme, or puts it above the mobility for every choice of axes. The ballistic conductance is per area of the named plane. x lies along a, y in the plane of a and b, and z at right angles to both.", "tests": "Our tests, as shares of a Hall tensor's largest component (or of 0.5e-10 m³/C, if that is more), for assumed scattering: in the main method, finer meshes and sheets moved about 4,000 metals' tensors at 0 K by a median 0.3%, about one in 100 by over 10%, and the worst by 56%. Our own sum over the triangles stands in for the orbits where the usual sheets failed, where ρλ differs over tenfold between directions, or where the tensors at 0 and 295 K lie very far apart. In PBEsol, VASP with BoltzTraP2 repeated 131 cells of up to 8 atoms within a median 2.5% for equal paths and 5% for equal times, though a tenth were over about 20% off, and the worst 73%. The finer settings moved the mean transverse magnetoresistance at 100 T nm by a median 0.3% of itself and up to 20%, where it's over 0.001%. HSE06's k-mesh is twice as coarse as the others', and neither it nor the phonons' meshes were tested.", "lab_check": "Our Hall coefficients missed their lab check, which was fixed beforehand for equal paths. In 15 nonmagnetic compounds at room temperature, two of them silicides and none an aluminide, the main method's differed from the measured ones by a median 59%, with one sign wrong, and 5 of 14 elements' signs were wrong too. For equal times the compounds' differed by 57%, with no sign wrong. With the phonons' own scattering they differed by 39%, with no sign wrong, in the 14 that gave a value. Most of the measurements are of films or were read off figures, and three doubtful ones were left out. Other studies of three of our worst misses, which we looked for only afterwards, differ from those used by up to tenfold and lie nearer to ours, so these figures may overstate our errors up to twofold.", "doubts": ["Some of these results are doubtful; see the notes after them."], "with_the_phonons'_scattering": "Its phonons weren't calculated, so its stability is unchecked too.", "Hall_coefficient_at_295_K_for_assumed_scattering_1e-10_m3_C": {"r²SCAN": {"equal_mean_free_paths": 2.56, "equal_relaxation_times": -7.08}, "PBEsol": {"equal_mean_free_paths": -0.601, "equal_relaxation_times": -9.81}, "LAK": {"equal_mean_free_paths": 10.3, "equal_relaxation_times": 4.71}, "HSE06": {"equal_mean_free_paths": 68.1, "equal_relaxation_times": 95.2}, "r²SCAN with spin–orbit coupling": {"equal_mean_free_paths": -9.9, "equal_relaxation_times": -28.7}}, "its_mean_for_equal_paths": {"sign": "The methods disagree on its sign.", "range_across_methods_1e-10_m3_C": 78.0, "as_percent_of_their_mean_size": 430.0, "equal_times_give_the_opposite_sign_in": ["r²SCAN"]}, "from_that_mean": {"PBEsol": {"sign": "as of electrons", "Hall_density_1e22_per_cm3": 10.4, "Hall_density_per_atom": 1.77, "Hall_mobility_for_each_nm_of_path_cm2_V_s": 0.219}, "LAK": {"sign": "as of holes", "Hall_density_1e22_per_cm3": 0.606, "Hall_density_per_atom": 0.103, "Hall_mobility_for_each_nm_of_path_cm2_V_s": 2.44}, "HSE06": {"sign": "as of holes", "Hall_density_1e22_per_cm3": 0.0916, "Hall_density_per_atom": 0.0156, "Hall_mobility_for_each_nm_of_path_cm2_V_s": 5.95}, "r²SCAN with spin–orbit coupling": {"sign": "as of electrons", "Hall_density_1e22_per_cm3": 0.63, "Hall_density_per_atom": 0.107, "Hall_mobility_for_each_nm_of_path_cm2_V_s": 1.51}}, "by_band_in_r²SCAN_for_equal_paths": {"about": "The bands near the Fermi level, upwards in energy, but for those with next to no part. Two that a screw axis sticks together on a face of the zone count as one.", "bands": [{"percent_of_the_conductivity": 63.4, "part_of_the_mean_Hall_coefficient_1e-10_m3_C": 11.9}, {"percent_of_the_conductivity": 33.2, "part_of_the_mean_Hall_coefficient_1e-10_m3_C": -7.91}, {"percent_of_the_conductivity": 3.4, "part_of_the_mean_Hall_coefficient_1e-10_m3_C": -1.4}]}, "magnetoresistance": {"about": "The rise of the resistivity in a field, in % and to no finer than 0.001, for equal paths. It depends only on the field times the path. A mean is over fields and currents along x, y and z. These values have no lab check.", "transverse_mean": {"r²SCAN": {"100 T nm": 4.5, "1000 T nm": 110.0}, "PBEsol": {"100 T nm": 4.1, "1000 T nm": 93.0}, "LAK": {"100 T nm": 5.4, "1000 T nm": 130.0}, "HSE06": {"100 T nm": 11.0, "1000 T nm": 240.0}, "r²SCAN with spin–orbit coupling": {"100 T nm": 4.8, "1000 T nm": 150.0}}, "longitudinal_mean": {"r²SCAN": {"100 T nm": 1.8, "1000 T nm": 25.0}, "PBEsol": {"100 T nm": 1.8, "1000 T nm": 27.0}, "LAK": {"100 T nm": 2.0, "1000 T nm": 27.0}, "HSE06": {"100 T nm": 5.3, "1000 T nm": 43.0}, "r²SCAN with spin–orbit coupling": {"100 T nm": 2.4, "1000 T nm": 30.0}}}, "Fermi_surface": {"r²SCAN": {"rho_lambda_1e-16_ohm_m2": 32.8, "mean_speed_1e5_m_s": 1.96, "ballistic_conductance_1e15_S_m2": {"(001)": 0.229, "(110)": 0.226, "(111)": 0.229}}, "PBEsol": {"rho_lambda_1e-16_ohm_m2": 27.5, "mean_speed_1e5_m_s": 2.0, "ballistic_conductance_1e15_S_m2": {"(001)": 0.27, "(110)": 0.271, "(111)": 0.273}}, "LAK": {"rho_lambda_1e-16_ohm_m2": 42.2, "mean_speed_1e5_m_s": 1.97, "ballistic_conductance_1e15_S_m2": {"(001)": 0.178, "(110)": 0.176, "(111)": 0.178}}, "HSE06": {"rho_lambda_1e-16_ohm_m2": 115.0, "mean_speed_1e5_m_s": 2.55, "ballistic_conductance_1e15_S_m2": {"(001)": 0.0648, "(110)": 0.0653, "(111)": 0.0655}}, "r²SCAN with spin–orbit coupling": {"rho_lambda_1e-16_ohm_m2": 65.6, "mean_speed_1e5_m_s": 1.44, "ballistic_conductance_1e15_S_m2": {"(001)": 0.116, "(110)": 0.113, "(111)": 0.113}}}, "at_0_K": {"Hall_coefficient_1e-10_m3_C": {"r²SCAN": {"equal_mean_free_paths": 12.2, "equal_relaxation_times": 5.18}, "LAK": {"equal_mean_free_paths": 32.6, "equal_relaxation_times": 51.7}, "HSE06": {"equal_mean_free_paths": 639.0, "equal_relaxation_times": 1340.0}, "r²SCAN with spin–orbit coupling": {"equal_mean_free_paths": 63.0, "equal_relaxation_times": -134.0}}, "largest_change_of_a_component_with_finer_meshes_and_sheets_in_r²SCAN": {"equal_mean_free_paths": {"1e-10_m3_C": 0.027, "percent_of_the_largest_component": 0.2}, "equal_relaxation_times": {"1e-10_m3_C": 0.042, "percent_of_the_largest_component": 0.8}}}, "copper_calculated_likewise": {"Hall_coefficient_at_295_K_1e-10_m3_C": {"with_the_phonons'_scattering": {"r²SCAN": -0.399, "PBEsol": -0.389, "RPBE": -0.477}, "equal_mean_free_paths": {"r²SCAN": -0.357, "PBEsol": -0.358, "LAK": -0.35, "HSE06": -0.375}, "equal_relaxation_times": {"r²SCAN": -0.452, "PBEsol": -0.453, "LAK": -0.444, "HSE06": -0.472}}, "transverse_magnetoresistance_at_100_T_nm_percent": {"r²SCAN": 0.027, "PBEsol": 0.027, "LAK": 0.027, "HSE06": 0.028}}, "structure_in_r²SCAN": {"conventional_cell": {"lengths_A": [8.7942, 8.7942, 8.7942], "angles_deg": [90.0, 90.0, 90.0]}, "primitive_vectors_A": [[-4.3971, 4.3971, 4.3971], [4.3971, -4.3971, 4.3971], [4.3971, 4.3971, -4.3971]], "fractional_sites": [["Re", 0.0, 0.3406, 0.3406], ["Re", 0.0, 0.6594, 0.6594], ["Re", 0.3406, 0.0, 0.3406], ["Re", 0.6594, 0.0, 0.6594], ["Re", 0.3406, 0.3406, 0.0], ["Re", 0.6594, 0.6594, 0.0], ["As", 0.5, 0.75, 0.25], ["As", 0.5, 0.25, 0.75], ["As", 0.25, 0.5, 0.75], ["As", 0.75, 0.5, 0.25], ["As", 0.75, 0.25, 0.5], ["As", 0.25, 0.75, 0.5], ["As", 0.3318, 0.3318, 0.3318], ["As", 0.0, 0.0, 0.6682], ["As", 0.0, 0.6682, 0.0], ["As", 0.6682, 0.0, 0.0], ["As", 0.0, 0.0, 0.3318], ["As", 0.6682, 0.6682, 0.6682], ["As", 0.0, 0.3318, 0.0], ["As", 0.3318, 0.0, 0.0]]}, "notes_on_the_results": {"doubts": ["In HSE06 the program warned of a possible lower state, with a gap or unpaired spins, though true metals can get that warning too. None was searched for.", "The mean Hall coefficient's sign depends on the scattering: r²SCAN's for equal paths is the opposite of that for equal times, and so may be wrong.", "In r²SCAN its bands' parts of the mean Hall coefficient for equal paths nearly cancel, so unequal scattering could change even its sign.", "In r²SCAN the Hall tensor's terms change sharply with energy, which our row of energies may not resolve, so at 295 K it may be 10% off or more."]}, "run_times": ["relaxation of the crystal in our DFT code, with no result as it ran out of memory: 1,445 s on 32 vCPUs (Intel Xeon).", "relaxation of the crystal in our DFT code, with no result as it ran out of memory: 563 s on 60 vCPUs (Intel Xeon).", "r²SCAN relaxation of the crystal, with a search for lower electronic states, in our DFT code (20 atoms): 797 s on 32 vCPUs (Intel Xeon).", "r²SCAN Fermi sheets at 295 K, with their orbits in a magnetic field, in our DFT code, in which at least one calculation stopped for want of memory: 107 s on 16 vCPUs (AMD EPYC).", "r²SCAN Fermi sheets at 295 K, with their orbits in a magnetic field, in our DFT code (20 atoms): 88 s on 16 vCPUs (AMD EPYC).", "r²SCAN Fermi sheets at 0 K, with their orbits in a magnetic field, in our DFT code, 2 runs (20 atoms): 42 to 81 s each on 16 vCPUs (AMD EPYC, Intel Xeon).", "PBEsol Fermi sheets at 295 K, with their orbits in a magnetic field, in our DFT code, in which at least one calculation stopped for want of memory: 175 s on 16 vCPUs (Intel Xeon).", "PBEsol Fermi sheets at 295 K, with their orbits in a magnetic field, in our DFT code (20 atoms): 55 s on 16 vCPUs (Intel Xeon).", "LAK Fermi sheets at 295 K, with their orbits in a magnetic field, in our DFT code, in which at least one calculation stopped for want of memory: 194 s on 16 vCPUs (Intel Xeon).", "LAK Fermi sheets at 295 K, with their orbits in a magnetic field, in our DFT code (20 atoms): 59 s on 16 vCPUs (AMD EPYC).", "LAK Fermi sheets at 0 K, with their orbits in a magnetic field, in our DFT code (20 atoms): 36 s on 16 vCPUs (AMD EPYC).", "HSE06 Fermi sheets at 295 K, with their orbits in a magnetic field, in our DFT code, in which at least one calculation stopped for want of memory: 374 s on 16 vCPUs (Intel Xeon).", "HSE06 Fermi sheets at 295 K, with their orbits in a magnetic field, in our DFT code (20 atoms): 129 s on 16 vCPUs (Intel Xeon).", "HSE06 Fermi sheets at 0 K, with their orbits in a magnetic field, in our DFT code (20 atoms): 128 s on 16 vCPUs (AMD EPYC).", "r²SCAN with spin–orbit coupling Fermi sheets at 295 K, with their orbits in a magnetic field, in our DFT code, in which at least one calculation stopped for want of memory: 997 s on 16 vCPUs (Intel Xeon).", "r²SCAN with spin–orbit coupling Fermi sheets at 295 K, with their orbits in a magnetic field, in our DFT code (20 atoms): 200 s on 16 vCPUs (Intel Xeon).", "r²SCAN with spin–orbit coupling Fermi sheets at 0 K, with their orbits in a magnetic field, in our DFT code (20 atoms): 100 s on 16 vCPUs (Intel Xeon).", "r²SCAN Fermi sheets at 295 K, for the sum over their triangles, in our DFT code, in which at least one calculation stopped for want of memory: 76 s on 16 vCPUs (AMD EPYC).", "r²SCAN Fermi sheets at 295 K, for the sum over their triangles, in our DFT code (20 atoms): 294 s on 32 vCPUs (AMD EPYC).", "PBEsol Fermi sheets at 295 K, for the sum over their triangles, in our DFT code, in which at least one calculation stopped for want of memory, 2 runs: 85 to 102 s each on 16 vCPUs (AMD EPYC, Intel Xeon).", "PBEsol Fermi sheets at 295 K, for the sum over their triangles, in our DFT code, 2 runs (20 atoms): 278 to 829 s each on 32 vCPUs (Intel Xeon).", "LAK Fermi sheets at 295 K, for the sum over their triangles, in our DFT code, in which at least one calculation stopped for want of memory: 112 s on 16 vCPUs (Intel Xeon).", "LAK Fermi sheets at 295 K, for the sum over their triangles, in our DFT code (20 atoms): 482 s on 32 vCPUs (Intel Xeon).", "HSE06 Fermi sheets at 295 K, for the sum over their triangles, in our DFT code, in which at least one calculation stopped for want of memory: 219 s on 16 vCPUs (AMD EPYC).", "HSE06 Fermi sheets at 295 K, for the sum over their triangles, in our DFT code (20 atoms): 552 s on 32 vCPUs (AMD EPYC).", "r²SCAN with spin–orbit coupling Fermi sheets at 295 K, for the sum over their triangles, in our DFT code, in which at least one calculation stopped for want of memory: 328 s on 16 vCPUs (AMD EPYC).", "r²SCAN with spin–orbit coupling Fermi sheets at 295 K, for the sum over their triangles, in our DFT code (20 atoms): 660 s on 32 vCPUs (AMD EPYC)."]}